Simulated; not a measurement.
{"formula": "RbCdZrF7", "space_group": "Cmcm", "property": "phonon spectrum", "method": {"name": "harmonic phonons by finite displacements in r²SCAN", "program": "Our DFT code for the forces and phonopy 4.13 for the interpolation, with our own scripts for the force constants and sums", "known_error": "In our tests of r²SCAN, 11 of 136 crystals with a measured structure had an imaginary mode, and in 7 crystals whose lowest mode was at 20i to 73i cm⁻¹, VASP's lay within 9 cm⁻¹ of it."}, "notes": ["The force constants are from frozen waves at 6 distinct wavevectors, on a superlattice that is at least 13 Å across.", "The LO–TO splitting is from Born charges and ε∞ found by perturbation theory in our DFT code with r²SCAN.", "The optical frequencies at Γ are without the shift of the longitudinal modes.", "The zone's boundary is listed only where a wave doubles the cell.", "The dispersion's lines are in the reciprocal axes of the conventional cell, and run from Γ up to the wave that doubles the primitive cell. A point with * is interpolated, which is least sure for the lowest branches, and can make a real mode imaginary. At ζ = 0 the longitudinal modes have their shift for that direction.", "A negative frequency is an imaginary one.", "Wavevectors q are in the reciprocal axes of the conventional cell. After ≡ comes the shortest equivalent one.", "The remaining notes are on the crystal's structure and ground state.", "The gap of a halide in r²SCAN is typically 25 to 35% too narrow, by our tests."], "caution": "Some of these results are doubtful; see the notes after them.", "values": {"has_imaginary_modes": true, "most_imaginary_frequency_cm-1": -45, "most_imaginary_at": "q = (1/2, 1/2, 0)", "highest_frequency_cm-1": 601, "optical_frequencies_at_gamma_cm-1": [-43, 4, 44, 45, 46, 50, 54, 60, 74, 76, 79, 84, 94, 96, 98, 104, 109, 120, 124, 127, 143, 148, 153, 159, 166, 189, 192, 195, 199, 202, 223, 229, 233, 252, 293, 300, 302, 328, 329, 338, 338, 380, 380, 383, 383, 411, 414, 416, 418, 437, 450, 475, 494, 509, 541, 579, 588], "highest_longitudinal_frequency_at_gamma_cm-1": 601, "frequencies_at_zone_boundary_cm-1": {"q = (1/2, 1/2, 0)": [-45, -12, 33, 46, 49, 56, 64, 64, 65, 68, 71, 72, 81, 82, 89, 92, 104, 109, 114, 118, 120, 125, 147, 156, 156, 157, 166, 168, 177, 184, 194, 195, 197, 207, 213, 216, 271, 273, 300, 307, 313, 314, 336, 344, 364, 364, 396, 400, 428, 435, 441, 444, 457, 481, 498, 499, 500, 559, 577, 589], "q = (1, 0, 0) ≡ (0, 1, 0)": [-41, -18, 7, 41, 44, 53, 62, 64, 66, 70, 75, 77, 86, 89, 92, 94, 99, 101, 109, 115, 116, 123, 127, 134, 141, 145, 148, 163, 164, 173, 189, 193, 222, 230, 231, 232, 254, 276, 280, 282, 342, 344, 346, 348, 379, 379, 387, 402, 427, 429, 429, 430, 434, 490, 496, 504, 517, 549, 576, 590], "q = (1/2, 1/2, 1/2)": [-21, -21, 44, 44, 51, 51, 65, 65, 77, 77, 79, 79, 85, 85, 96, 96, 99, 99, 126, 126, 132, 132, 145, 145, 151, 151, 168, 168, 178, 178, 193, 193, 202, 202, 227, 227, 254, 254, 304, 304, 313, 313, 339, 339, 363, 363, 396, 396, 430, 430, 444, 444, 450, 450, 485, 485, 565, 565, 584, 584], "q = (0, 0, 1/2)": [-20, -20, 29, 29, 34, 34, 52, 52, 58, 58, 75, 75, 78, 78, 93, 93, 99, 99, 125, 125, 126, 126, 135, 135, 150, 150, 160, 160, 193, 193, 199, 199, 209, 209, 231, 231, 272, 272, 302, 302, 329, 329, 338, 338, 380, 380, 383, 383, 414, 414, 414, 414, 443, 443, 485, 485, 576, 576, 589, 589], "q = (1, 0, 1/2) ≡ (0, 1, 1/2)": [21, 21, 38, 38, 60, 60, 60, 60, 71, 71, 80, 80, 89, 89, 96, 96, 103, 103, 119, 119, 122, 122, 127, 127, 142, 142, 150, 150, 167, 167, 209, 209, 214, 214, 231, 231, 252, 252, 281, 281, 343, 343, 346, 346, 379, 379, 391, 391, 428, 428, 430, 430, 450, 450, 493, 493, 558, 558, 586, 586]}, "dispersion_cm-1": {"(ζ, 0, 0)": {"ζ = 0": [-43, 0, 0, 0, 4, 43, 45, 46, 50, 60, 67, 74, 76, 79, 84, 94, 96, 98, 104, 109, 124, 127, 141, 143, 153, 157, 159, 166, 189, 192, 195, 199, 202, 224, 229, 233, 252, 293, 302, 318, 328, 329, 338, 338, 380, 380, 383, 393, 411, 416, 418, 437, 450, 475, 494, 509, 521, 541, 579, 588], "ζ = 1/3*": [-44, 11, 31, 41, 41, 50, 54, 63, 68, 70, 71, 75, 82, 87, 88, 94, 99, 104, 108, 108, 113, 127, 136, 149, 155, 161, 162, 166, 188, 191, 197, 201, 205, 210, 213, 219, 261, 284, 302, 308, 315, 316, 337, 343, 359, 376, 395, 398, 420, 433, 436, 445, 447, 478, 497, 505, 518, 544, 577, 589], "ζ = 1/2*": [-43, -20, 38, 45, 50, 57, 57, 58, 68, 76, 79, 79, 81, 85, 87, 90, 102, 106, 112, 114, 119, 122, 144, 154, 156, 157, 164, 169, 182, 186, 193, 196, 197, 208, 212, 220, 268, 275, 299, 301, 311, 311, 339, 353, 354, 366, 396, 402, 425, 437, 443, 450, 452, 484, 499, 501, 512, 544, 577, 589], "ζ = 1": [-41, -18, 7, 41, 44, 53, 62, 64, 66, 70, 75, 77, 86, 89, 92, 94, 99, 101, 109, 115, 116, 123, 127, 134, 141, 145, 148, 163, 164, 173, 189, 193, 222, 230, 231, 232, 254, 276, 280, 282, 342, 344, 346, 348, 379, 379, 387, 402, 427, 429, 429, 430, 434, 490, 496, 504, 517, 549, 576, 590]}, "(0, ζ, 0)": {"ζ = 0": [-43, 0, 0, 0, 4, 43, 45, 46, 50, 54, 60, 74, 79, 84, 92, 94, 98, 101, 104, 109, 120, 124, 127, 148, 153, 154, 159, 166, 192, 192, 195, 199, 202, 223, 229, 233, 252, 293, 300, 302, 328, 338, 338, 346, 380, 380, 383, 383, 411, 414, 416, 437, 450, 475, 494, 494, 509, 569, 583, 588], "ζ = 1/2*": [-36, -21, 25, 26, 29, 51, 52, 56, 59, 63, 71, 74, 78, 87, 87, 93, 96, 100, 104, 109, 118, 123, 127, 145, 149, 150, 152, 164, 177, 186, 192, 193, 217, 222, 229, 233, 253, 285, 289, 292, 338, 339, 342, 350, 378, 381, 381, 387, 421, 423, 426, 434, 444, 477, 495, 506, 507, 561, 578, 590], "ζ = 1": [-41, -18, 7, 41, 44, 53, 62, 64, 66, 70, 75, 77, 86, 89, 92, 94, 99, 101, 109, 115, 116, 123, 127, 134, 141, 145, 148, 163, 164, 173, 189, 193, 222, 230, 231, 232, 254, 276, 280, 282, 342, 344, 346, 348, 379, 379, 387, 402, 427, 429, 429, 430, 434, 490, 496, 504, 517, 549, 576, 590]}, "(0, 0, ζ)": {"ζ = 0": [-43, 0, 0, 0, 11, 43, 45, 46, 54, 54, 60, 75, 76, 79, 85, 94, 96, 98, 104, 109, 120, 124, 127, 143, 148, 153, 159, 189, 192, 195, 199, 201, 206, 223, 229, 233, 266, 293, 300, 302, 328, 329, 338, 338, 380, 380, 383, 383, 411, 414, 416, 418, 437, 450, 475, 509, 541, 579, 588, 601], "ζ = 1/4*": [-38, 16, 18, 18, 38, 45, 49, 52, 53, 55, 55, 71, 83, 89, 91, 95, 98, 100, 103, 109, 121, 127, 129, 144, 149, 151, 151, 190, 191, 196, 198, 199, 202, 219, 230, 232, 266, 285, 301, 302, 328, 329, 338, 338, 380, 380, 383, 383, 412, 414, 415, 417, 439, 448, 477, 497, 556, 582, 586, 597], "ζ = 1/2": [-20, -20, 29, 29, 34, 34, 52, 52, 58, 58, 75, 75, 78, 78, 93, 93, 99, 99, 125, 125, 126, 126, 135, 135, 150, 150, 160, 160, 193, 193, 199, 199, 209, 209, 231, 231, 272, 272, 302, 302, 329, 329, 338, 338, 380, 380, 383, 383, 414, 414, 414, 414, 443, 443, 485, 485, 576, 576, 589, 589]}}, "density_of_states": {"bin_width_cm-1": 40, "percent_of_modes": [3, 14, 14, 11, 8, 8, 3, 5, 6, 6, 6, 4, 4, 2, 5], "percent_imaginary": 2.5}, "mean_frequency_cm-1": null, "zero_point_energy_meV_per_atom": null, "vibrational_entropy_J_per_K_mol_atoms": null, "isochoric_heat_capacity_J_per_K_mol_atoms": null}, "structure": {"cell": {"a": 6.825, "b": 11.088, "c": 8.524}, "sites": [["Rb", "4a", 0, 0, 0], ["Cd", "4c", 0, 0.3082, 0.25], ["Zr", "4c", 0, 0.6939, 0.25], ["F", "4c", 0, 0.51, 0.25], ["F", "8f", 0, 0.2948, 0.5132], ["F", "8g", 0.1775, 0.8498, 0.25], ["F", "8g", 0.2047, 0.1419, 0.25]], "relaxed_in": "r²SCAN", "starting_structure": "a calculated one from the Materials Project"}, "ground_state": {"method": "r²SCAN", "program": "our DFT code", "energy_above_hull_meV_per_atom": 2, "magnetic_order": "none"}, "notes_on_the_results": {"notes": ["There are imaginary modes at 5 of the 6 wavevectors that were calculated. The lowest calculated mode is 45i cm⁻¹ at q = (1/2, 1/2, 0). It has 90% of its kinetic energy on F. F moves furthest. So the crystal would distort at 0 K, unless zero-point motion prevents it. Heat can make such a structure stable, which harmonic phonons can't show.", "The sums over the modes don't count as values, since they need every mode to be real. With every imaginary mode, which is 2.5% of all, taken as a real one of the same size, the sums over the zone give a mean frequency of 234 cm⁻¹, a zero-point energy of 43.6 meV per atom, and at 298 K an entropy of 31.3 and a heat capacity of 21.7 J/(K·mol of atoms). The lowest gap in the spectrum runs from 233 to 248 cm⁻¹."]}, "run_times": {"this_property": ["Our DFT code, r²SCAN single point (20 atoms, 48 k-points): 18 s on 4 vCPUs (AMD EPYC).", "Our DFT code, r²SCAN single point, 89 runs: from 6 s (20 atoms, 48 k-points) to 39 s (40 atoms, 24 k-points) on 16 vCPUs, summing to 27 min.", "Our DFT code, r²SCAN DFPT permittivity and Born charges with their ground state (20 atoms, 36 k-points, further k-points of its own for the field's response): 24 s on 16 vCPUs (AMD EPYC).", "phonopy, phonon spectrum and thermal properties from given force constants (20 atoms): 5 s on 4 vCPUs (AMD EPYC).", "phonopy, phonon density of states from given force constants (20 atoms): 3 s on 4 vCPUs (AMD EPYC).", "phonopy, phonon dispersion from given force constants (20 atoms): 2 s on 4 vCPUs (AMD EPYC).", "Together these used 7.3 vCPU-hours."]}}